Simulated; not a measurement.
{"formula": "CsFeO2", "space_group": "Fd-3m", "property": "lattice thermal conductivity", "of": {"temperature_K": 300}, "method": {"name": "harmonic phonons by finite displacements in r²SCAN+U", "program": "Our DFT code for the forces and phonopy 4.13 for the interpolation, with our own scripts for the force constants and sums", "known_error": "In our tests of r²SCAN, 11 of 136 crystals with a measured structure had an imaginary mode, and in 7 crystals whose lowest mode was at 20i to 73i cm⁻¹, VASP's lay within 9 cm⁻¹ of it."}, "notes": ["The remaining notes are on the crystal's structure and ground state.", "A real form can lie above another if it is made at high pressure or temperature. DFT can also misrank two forms, as r²SCAN puts rutile above anatase, and hcp Co above bcc.", "In our tests on oxides, the gap in r²SCAN with a U missed measured ones by 0.5 eV on average, and was about as often too wide as too narrow.", "r²SCAN+U can choose the wrong magnetic order, or give one to a crystal that really has none."], "caution": "Some of these results are doubtful; see the notes after them.", "values": {"conductivity_W_per_m_K": null}, "structure": {"origin_choice": 2, "cell": {"a": 8.538}, "sites": [["Cs", "8a", 0.125, 0.125, 0.125], ["Fe", "8b", 0.375, 0.375, 0.375], ["O", "16d", 0.5, 0.5, 0.5]], "relaxed_in": "r²SCAN+U (U = 2.5 eV on Fe)", "starting_structure": "a calculated one from the Materials Project"}, "ground_state": {"method": "r²SCAN+U", "program": "our DFT code", "energy_above_hull_meV_per_atom": 23, "magnetic_order": "antiferromagnetic"}, "notes_on_the_results": {"notes": ["No conductivity was calculated, since the Boltzmann equation needs every phonon to be real.", "There are imaginary modes at 8 of the 8 wavevectors that were calculated. The lowest calculated mode is 126i cm⁻¹ at Γ. It has 100% of its kinetic energy on O. O moves furthest. So the crystal would distort at 0 K, unless zero-point motion prevents it. Heat can make such a structure stable, which harmonic phonons can't show.", "The remaining notes are on the crystal's structure and ground state.", "The crystal lies 23 meV per atom above another structure of this formula, one from the Materials Project in space group Pbca."]}, "run_times": {"this_property": ["Our DFT code, r²SCAN+U single point, 5 runs (8 atoms, 4×4×4 k-mesh, spin-polarised): 12 to 23 s each on 4 vCPUs (AMD EPYC), summing to 89 s.", "Our DFT code, r²SCAN+U single point, 26 runs (spin-polarised): from 13 s (16 atoms, 32 k-points) to 37 s (32 atoms, 16 k-points) on 16 vCPUs (AMD EPYC), summing to 10 min.", "Our DFT code, PBEsol+U single point, 2 runs (8 atoms, spin-polarised): 5 s (6×6×6 k-mesh) and 9 s (4×4×4 k-mesh) on 4 vCPUs.", "Our DFT code, PBEsol+U relaxation (8 atoms, 4×4×4 k-mesh, spin-polarised, 4 steps): 7 s on 4 vCPUs (AMD EPYC 9R45).", "Our DFT code, PBEsol+U single point with band energies, 2 runs (8 atoms, 6×6×6 k-mesh, spin-polarised): 9 s (bands at 33 k-points) and 12 s (bands at 23 k-points) on 4 vCPUs (Intel Xeon 6975P-C).", "Our DFT code, PBEsol+U DFPT permittivity and Born charges with their ground state (8 atoms, 4×4×4 k-mesh, further k-points of its own for the field's response, spin-polarised): 26 s on 4 vCPUs (Intel Xeon Platinum 8488C).", "phonopy, phonon spectrum and thermal properties from given force constants (8 atoms): 3 s on 4 vCPUs (Intel Xeon).", "phonopy, phonon density of states from given force constants (8 atoms): 3 s on 4 vCPUs (Intel Xeon).", "Together these used 2.9 vCPU-hours."]}}